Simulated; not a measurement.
{"formula": "Ba2Zn4GaSi3", "space_group": "P-4m2", "property": "orbital make-up of the electronic states", "method": {"name": "r²SCAN, with Löwdin's projections of the states", "program": "our DFT code", "known_error": "In our tests on 61 crystals, our DFT code and VASP agreed within 0.05 eV on a centre and 1 point on a share nine times in ten, but another choice of orbitals often changes a share by 10 to 60% of itself, and typically moves a centre by 0.1 eV, or by 0.3 for an early metal's d and 0.7 for a metal's p."}, "notes": ["Our DFT code projects the states on free atoms' orbitals, made orthogonal by Löwdin's method, and our own script averages over energy, so counts and shares are approximate.", "A shell's centre is the mean energy of the middle 80% of its filled states, over all its element's atoms, and its marks are the means around their 10% and 90% points. Its count includes its share of the bonds, so a formally empty shell has one too.", "In our tests against measurement (in arXiv:1505.05245 and arXiv:2007.11150), r²SCAN put the d states of Zn and Cd 1.6 to 3.2 eV too high.", "Energies are from the Fermi level, and states are counted down to −17 eV. A shell may have gaps between its marks, so its centre is a mean and needn't be a level. Weight in a distant band can pull a mark far out, and the centre too.", "Densities of states are of both spins, and are converged to about 5%, except beside narrow peaks and in dips. Those at the Fermi level are averaged over about 0.1 eV, so beside a steep edge they take in its tail.", "The rest of the states lies in shells that aren't named, such as most elements' outer s, or in no orbital, as between the atoms. Most metals' empty p shells aren't projected on, so their neighbours' counts and shares take in part of that weight.", "The empty d shell of Ba is projected on for the shares, and not for the counts.", "The d shell of Ba is wide enough to take in part of the neighbours' states, so its weight at the Fermi level can be too high.", "These states are calculated without spin–orbit coupling, which would split Ba 5p."], "values": {"filled_shells": {"Ba 5p": {"electrons_per_atom": 6.0, "centre_eV": -13.26, "lower_mark_eV": -13.5, "upper_mark_eV": -11.8}, "Zn 3d": {"electrons_per_atom": 10.0, "centre_eV": -7.44, "lower_mark_eV": -7.8, "upper_mark_eV": -7.1}, "Ga 4s": {"electrons_per_atom": 1.6, "centre_eV": -5.84, "lower_mark_eV": -9.1, "upper_mark_eV": -1.7}, "Ga 4p": {"electrons_per_atom": 2.7, "centre_eV": -2.8, "lower_mark_eV": -8.7, "upper_mark_eV": -0.5}, "Si 3p": {"electrons_per_atom": 3.9, "centre_eV": -2.43, "lower_mark_eV": -6.3, "upper_mark_eV": -0.6}}, "states_at_the_fermi_level_per_eV_per_atom": 0.26, "mean_states_per_eV_per_atom_in_ranges_from_the_fermi_level": {"−1.5 to 0 eV": 0.44, "−0.3 to 0 eV": 0.27, "0 to 0.3 eV": 0.28, "0 to 1.5 eV": 0.19}, "shares_at_the_fermi_level_percent": {"Si 3p": 43, "Ba 5d": 21, "Ga 4p": 16, "Ga 4s": 3, "Zn 3d": 2, "the rest": 15}, "states_at_the_fermi_level_per_eV_per_atom_of_its_element": {"Ba 5d": 0.27, "Zn 3d": 0.013, "Ga 4s": 0.079, "Ga 4p": 0.41, "Si 3p": 0.37}}, "structure": {"cell": {"a": 4.416, "c": 10.658}, "sites": [["Ba", "2g", 0, 0.5, 0.2448], ["Zn", "1a", 0, 0, 0], ["Zn", "1b", 0.5, 0.5, 0], ["Zn", "2g", 0, 0.5, 0.6319], ["Ga", "1c", 0.5, 0.5, 0.5], ["Si", "1d", 0, 0, 0.5], ["Si", "2g", 0, 0.5, 0.8725]], "relaxed_in": "r²SCAN", "starting_structure": "a calculated one from the Alexandria database"}, "ground_state": {"method": "r²SCAN", "program": "our DFT code", "energy_above_hull_meV_per_atom": 33, "magnetic_order": "none"}, "notes_on_the_results": {"notes": ["Within 1.5 eV of the Fermi level the density of states, per eV and atom and averaged over about 0.1 eV, is highest (0.62) at the lower end of that range. Within 1.5 eV of the Fermi level it is lowest (0.054) at +0.45 eV."]}, "run_times": {"this_property": ["Our DFT code, r²SCAN single point with density of states, 2 runs (10 atoms, 256 k-points, 1,575-point k-mesh for the density of states): 27 to 28 s each on 16 vCPUs (AMD EPYC).", "Of these, the runs added for the analysis of the shells (methods run: r²SCAN) used 7.5 vCPU-minutes.", "Of these, the runs added for the analysis of the Fermi level (methods run: r²SCAN) used 7.2 vCPU-minutes.", "A calculation may also rest on runs that weren't added for it."]}}